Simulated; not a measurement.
{"formula": "CaMg2CrN4", "space_group": "Pmn2_1", "property": "lattice thermal conductivity", "of": {"temperature_K": 600}, "method": {"name": "the phonons' Boltzmann equation with three-phonon, four-phonon and isotope scattering, and wave-like tunnelling between branches, on forces from r²SCAN", "program": "The DFT code, phono3py 4.13 and FourPhonon 1.3, with our own scripts for the force constants", "known_error": "In our test of r²SCAN near 300 K on 44 crystals that are bonded in three dimensions, it lay typically 13% above single crystals' measured values and 50% above polycrystals', and one in ten was off by a factor of 2."}, "notes": ["The crystal is taken as perfectly ordered, and any mixing of its elements on one kind of site, as in a solid solution, would usually lower the conductivity, and greatly if their masses differ widely.", "The conductivity is a mean over directions, for the perfect lattice as it is at 0 K, whether or not that survives to this temperature.", "The force constants were fitted to the forces in 86 randomly displaced supercells, with Born charges found by perturbation theory with r²SCAN.", "The strongest bonds set the cubic forces' share, which says little of a loosely held atom.", "The carriers' medians are weighted by the heat that each mode carries, and that of the free path needn't be the product of the other two. These medians follow whichever modes still carry the heat, so more scattering can raise them.", "Branches are counted from the lowest at each wavevector.", "The phonons' mesh has 441 wavevectors, and a listed mode's share of the heat is that of all its equivalent wavevectors together. The modes nearest Γ also stand for the longer waves that the mesh misses, so their shares, and those of the lowest frequencies, depend on the mesh.", "Tunnelling between branches is in the conductivity, and is left out of the shares of the heat and of the medians.", "An element's sites are numbered in the order in which the structure lists them.", "Wavevectors q are in the reciprocal axes of the conventional cell.", "The remaining notes are on the crystal's structure and ground state.", "The gap in r²SCAN is typically 20 to 30% too narrow, by our tests."], "structure": {"cell": {"a": 7.018, "b": 5.681, "c": 5.235}, "sites": [["Ca", "2a", 0, 0.1529, 0], ["Mg", "4b", 0.2442, 0.3312, 0.4818], ["Cr", "2a", 0, 0.8096, 0.4691], ["N", "2a", 0, 0.1183, 0.5249], ["N", "2a", 0, 0.7686, 0.1426], ["N", "4b", 0.202, 0.6775, 0.5906]], "relaxed_in": "r²SCAN", "starting_structure": "a calculated one from the Alexandria database"}, "values": {"conductivity_W_per_m_K": 5.1, "conductivity_by_axis_W_per_m_K": {"a": 6.3, "b": 3.9, "c": 5.0}, "isotopically_pure_conductivity_W_per_m_K": 5.1, "conductivity_in_100_nm_grains_W_per_m_K": 3.7, "conductivity_by_axis_within_one_100_nm_grain_W_per_m_K": {"a": 4.4, "b": 2.8, "c": 3.9}, "frequency_below_which_heat_is_carried_in_100_nm_grains_cm-1": {"50%": 90, "90%": 288}, "percent_of_heat_by_the_lowest_three_branches_in_100_nm_grains": 62, "lattice_thermal_diffusivity_mm2_per_s": 1.8, "isochoric_heat_capacity_MJ_per_m3_K": 2.87, "heat_carriers": {"median_free_path_nm": 33, "median_speed_km_per_s": 3.9, "median_lifetime_ps": 6.6, "percent_of_heat_capacity_that_carries_half_the_heat": 0.48}, "frequency_below_which_heat_is_carried_cm-1": {"50%": 76, "90%": 254}, "percent_of_heat_by_frequency_cm-1": {"0 to 50": 27, "50 to 100": 39, "100 to 150": 12, "150 to 200": 6, "200 to 250": 5, "250 to 300": 4, "300 to 350": 2, "over 350": 4}, "percent_of_heat_by_branch": {"1": 25, "2": 26, "3": 22, "4": 4, "5": 2, "6": 1, "7 to 48": 20}, "modes_that_carry_the_most_heat": [{"branch": 2, "at": "q = (1/7, 0, 0)", "equivalent_wavevectors": 2, "frequency_cm-1": 34, "speed_km_per_s": 5.0, "lifetime_ps": 55, "percent_of_heat": 4.4}, {"branch": 1, "at": "q = (1/7, 0, 0)", "equivalent_wavevectors": 2, "frequency_cm-1": 28, "speed_km_per_s": 4.2, "lifetime_ps": 57, "percent_of_heat": 3.2}, {"branch": 3, "at": "q = (1/7, 1/7, 1/9)", "equivalent_wavevectors": 8, "frequency_cm-1": 101, "speed_km_per_s": 7.2, "lifetime_ps": 5.3, "percent_of_heat": 3.2}, {"branch": 3, "at": "q = (1/7, 0, 0)", "equivalent_wavevectors": 2, "frequency_cm-1": 52, "speed_km_per_s": 7.5, "lifetime_ps": 17, "percent_of_heat": 3.1}, {"branch": 2, "at": "q = (0, 0, 1/9)", "equivalent_wavevectors": 2, "frequency_cm-1": 33, "speed_km_per_s": 4.6, "lifetime_ps": 39, "percent_of_heat": 2.8}, {"branch": 2, "at": "q = (1/7, 1/7, 0)", "equivalent_wavevectors": 4, "frequency_cm-1": 48, "speed_km_per_s": 4.3, "lifetime_ps": 22, "percent_of_heat": 2.7}, {"branch": 3, "at": "q = (1/7, 1/7, 0)", "equivalent_wavevectors": 4, "frequency_cm-1": 86, "speed_km_per_s": 7.5, "lifetime_ps": 7.0, "percent_of_heat": 2.6}, {"branch": 3, "at": "q = (1/7, 0, 1/9)", "equivalent_wavevectors": 4, "frequency_cm-1": 80, "speed_km_per_s": 8.0, "lifetime_ps": 6.9, "percent_of_heat": 2.6}], "heat_capacity_weighted_anharmonic_linewidth_percent_of_frequency": 2.9, "cubic_forces_at_classical_thermal_displacements_percent_of_harmonic": 21, "four_phonon_percent_of_heat_carrying_phonons_scattering": 8, "tunnelling_percent_of_conductivity": 11}, "ground_state": {"method": "r²SCAN", "program": "dft", "energy_above_hull_meV_per_atom": 24, "magnetic_order": "none"}, "notes_on_the_results": {"notes": ["The conductivity would be 9% higher without four-phonon scattering, and unchanged in the relaxation-time approximation.", "Our own correction for the longest sound waves, which phono3py's mesh samples poorly, gives 15% of the conductivity.", "The grains' walls are taken to scatter every phonon. The conductivity in grains includes 0.59 W/(m K) of tunnelling, which was calculated again with the walls' scattering added to the modes' widths. The values by axis within one grain include tunnelling.", "Tunnelling isn't calculated again for the mean values without four-phonon scattering and with one isotope of each element, but is held at 0.58 W/(m K).", "By the fitted force constants, the lowest optical mode at Γ is 128 cm⁻¹, moving the atoms mostly along a, with 52% of its kinetic energy on Ca, 31% on N (31% on N3) and 15% on Cr; and the lowest mode of the waves that double the cell, at q = (0, 1/2, 0), is 50 cm⁻¹, with 37% of its kinetic energy on Ca, 33% on N (23% on N3) and 28% on Mg. A mode can be low because its atoms are heavy, so these shares needn't show which atom is held most loosely.", "A separate calculation of its harmonic spectrum, by frozen waves, found no imaginary mode at its own wavevectors."]}, "run_times": {"this_property": ["Drawing of randomly displaced supercells: 2 s on 4 vCPUs (Intel Xeon).", "r²SCAN single point, 60 runs: from 7 s (80 atoms, 4 k-points) to 19 s (80 atoms, 2×2×2 k-mesh) on 16 vCPUs (AMD EPYC), summing to 11 min.", "r²SCAN single point, 30 runs: from 16 s (64 atoms, 4 k-points) to 27 s (48 atoms, 2×2×2 k-mesh) on 4 vCPUs (AMD EPYC), summing to 10 min.", "r²SCAN DFPT permittivity and Born charges with their ground state (16 atoms, 72 k-points, further k-points of its own for the field's response): 12 s on 16 vCPUs (AMD EPYC).", "phono3py and FourPhonon, phonon Boltzmann transport with three-phonon scattering and randomly sampled four-phonon processes, after a fit of force constants to given forces (16 atoms, 441 three-phonon q-points): 3.4 min on 16 vCPUs (AMD EPYC).", "Together these used 4.4 vCPU-hours."]}}